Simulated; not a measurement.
{"formula": "SrTiO3", "space_group": "P4mm", "property": "surface energy and band edges", "of": {"face": "(1 0 1)", "terminations": ["half a plane of O, with SrTiO at 1.35 Å beneath it as cut", "half a plane of O, with SrTiO at 1.42 Å beneath it as cut"]}, "method": {"name": "r²SCAN on a slab", "program": "dft"}, "notes": ["Those differ slightly, which adds to the error of any difference between the runs, and can by itself fail a check.", "The cut leaves half of one plane on each side, and a face that ends in a whole plane can have very different values.", "The cut breaks 27.8 Sr–O (2.72 to 2.81 Å) and 9.3 Ti–O (1.95 to 2.04 Å) bonds per nm², for the two new faces together.", "The slab's two sides differ, so its energy and stress are their means, and any pair of numbers is in the order of the terminations.", "The slab is bare and stoichiometric. A learned potential (PET-OMat) chose its cut.", "The remaining notes are on the crystal's structure and ground state.", "The gap in r²SCAN is typically 20 to 30% too narrow, by our tests."], "caution": "Some of these results are doubtful; see the notes after them.", "values": {"mean_surface_energy_J_per_m2": null, "ionisation_energy_eV": null, "electron_affinity_eV": null}, "structure": {"cell": {"a": 3.904, "c": 3.922}, "sites": [["Sr", "1a", 0, 0, 0], ["Ti", "1b", 0.5, 0.5, 0.4965], ["O", "1b", 0.5, 0.5, 0.0161], ["O", "2c", 0.5, 0, 0.516]], "relaxed_in": "r²SCAN", "starting_structure": "a calculated one from the Open Quantum Materials Database", "slab": {"atoms": 40, "thickness_A": 22.1, "surface_cell": {"a": 3.9, "b": 5.53, "gamma": 90.0}}}, "ground_state": {"method": "r²SCAN", "program": "dft", "energy_above_hull_meV_per_atom": 0, "magnetic_order": "none"}, "notes_on_the_results": {"notes": ["As cut, the slab has an electric field inside, from a polar cut or from charge that passes between its sides, and it wasn't relaxed. Another termination of this face needn't have one. Such a field tilts a slab's levels, and makes its energy depend on its thickness. So its figures are unreliable, and none is given as a value."], "on_the_method": {"known_error": "None applies, since it gives no value."}}, "run_times": {"this_property": ["The learned potential PET-OMat, first guess at the structure, which DFT may not use (5 atoms): 7 s on 4 vCPUs (Intel Xeon).", "The learned potential PET-OMat, screening and relaxations of candidate slabs, 4 runs (at most 128 atoms): from 37 s (1 face) to 5.3 min (12 faces) on 16 vCPUs, summing to 7.5 min.", "r²SCAN relaxation in a fixed cell, 6 runs (cell with vacuum): from 15 s (20 atoms, 25 k-points, 6 steps) to 59 s (60 atoms, 15 k-points, 9 steps) on 16 vCPUs (AMD EPYC), summing to 3.9 min.", "r²SCAN single point, 7 runs (cell with vacuum): from 17 s (30 atoms, 36 k-points) to 94 s (40 atoms, 140 k-points) on 16 vCPUs, summing to 4.7 min.", "r²SCAN single point, 12 runs: from 5 s (5 atoms, 252 k-points) to 78 s (40 atoms, 18 k-points, cell with vacuum) on 4 vCPUs (AMD EPYC), summing to 5.5 min.", "r²SCAN single point with band energies, 3 runs (cell with vacuum): from 37 s (30 atoms, 36 k-points, bands at 39 k-points) to 83 s (80 atoms, 12 k-points, bands at 22 k-points) on 16 vCPUs (AMD EPYC), summing to 3.2 min.", "r²SCAN single point with band energies, 2 runs (5 atoms, bands at 1 k-point): 4 s (128 k-points) and 4 s (108 k-points) on 4 vCPUs (AMD EPYC).", "HSE06 single point with band energies (5 atoms, 128 k-points, bands at 2 k-points): 9 s on 16 vCPUs (AMD EPYC).", "HSE06 single point, 3 runs (cell with vacuum): from 92 s (20 atoms, 16 k-points) to 12 min (60 atoms, 6 k-points) on 16 vCPUs (AMD EPYC), summing to 20 min.", "r²SCAN single point (30 atoms, 36 k-points, cell with vacuum): 64 s on 4 vCPUs (AMD EPYC).", "r²SCAN single point (30 atoms, 196 k-points, cell with vacuum): 46 s on 16 vCPUs (AMD EPYC).", "Together these used 11 vCPU-hours.", "These runs were for 5 cuts of its faces together."]}}